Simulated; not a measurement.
{"formula": "Rb2U2O7", "space_group": "P2_1/c", "property": "surface energy and band edges", "of": {"face": "(0 0 1)", "termination": "half a plane of O, with O at 0.72 Å and O at 0.88 Å beneath it as cut"}, "method": {"name": "r²SCAN on a slab, with HSE06 for the band edges that are marked so", "program": "dft", "known_error": "In our tests on ten faces, ionisation energies were on average 0.4 eV off in HSE06 and 0.8 in r²SCAN, and up to 1.1 and 1.7 too low (MgO), and seven faces' affinities 0.3 and 0.4 eV off on average, and up to 0.9 and 1.2; the surface energy is untested."}, "notes": ["The band edges are the crystal's own, and leave out the face's states in the gap.", "The cut leaves half of one plane on each side, and a face that ends in a whole plane can have very different values.", "The cut breaks 6.7 Rb–O (2.81 to 2.88 Å) and 5.1 U–O (2.16 to 2.30 Å) bonds per nm², for the two new faces together.", "The slab is bare and stoichiometric. A learned potential (PET-OMat) chose its cut and starting positions, from which r²SCAN relaxed it, with its middle held. A reconstruction may have been missed.", "The remaining notes are on the crystal's structure and ground state.", "A real form can lie above another if it is made at high pressure or temperature. DFT can also misrank two forms, as r²SCAN puts rutile above anatase, and hcp Co above bcc.", "Where empty 5f levels set the gap, that in r²SCAN can be far narrower than a hybrid functional's, and we haven't tested it against measurement.", "With spin–orbit coupling a gap in r²SCAN is usually too narrow, so it needn't be nearer the real one than the gap without."], "caution": "Some of these results are doubtful; see the notes after them.", "structure": {"cell": {"a": 7.382, "b": 8.045, "c": 6.99, "beta": 108.72}, "sites": [["Rb", "4e", 0.4932, 0.1195, 0.2268], ["U", "4e", 0.0067, 0.6217, 0.7776], ["O", "2a", 0, 0, 0], ["O", "4e", 0.0153, 0.6387, 0.1092], ["O", "4e", 0.2587, 0.1371, 0.8087], ["O", "4e", 0.2729, 0.6193, 0.8665]], "relaxed_in": "r²SCAN", "starting_structure": "a measured one from the Crystallography Open Database", "slab": {"atoms": 132, "thickness_A": 19.9, "surface_cell": {"a": 8.05, "b": 14.76, "gamma": 90.0}}}, "values": {"surface_energy_J_per_m2": 0.62, "ionisation_energy_eV": 5.15, "electron_affinity_eV": 3.06, "ionisation_energy_hse06_eV": 6.01, "electron_affinity_hse06_eV": 2.38, "gap_at_face_eV": 1.23, "filled_surface_states_above_valence_top_eV": 0.35, "empty_surface_states_below_conduction_bottom_eV": 0.51, "tensile_surface_stress_averaged_over_directions_N_per_m": 0.6, "outer_atoms_move_out_from_slab_middle_A": {"O": -0.53}}, "ground_state": {"method": "r²SCAN", "program": "dft", "energy_above_hull_meV_per_atom": 12, "magnetic_order": "none"}, "notes_on_the_results": {"notes": ["Relaxing moves O atoms by up to 1.2 Å, so the values are of a face that has rearranged, and may no longer end as it was cut.", "The band edges in HSE06 rest on its gap for the crystal, of 3.64 eV. Spin–orbit coupling, which is left out, may narrow this gap, as it does those of UO₃'s forms by 0.4 to 1.0 eV (Wei et al., 2025). Without it, HSE06's gaps for four of those are 0.3 to 1.3 eV wider than the measured ones.", "The values leave out spin–orbit coupling, which takes the crystal's gap from 2.09 to 1.59 eV, and can move both band edges.", "The remaining notes are on the crystal's structure and ground state.", "The crystal lies 12 meV per atom above another structure of this formula, one built by analogy with a form of Ba₂U₂O₇, in space group Imma."]}, "run_times": {"this_property": ["The learned potential PET-OMat, first guess at the structure, which DFT may not use (22 atoms): 11 s on 4 vCPUs (AMD EPYC).", "The learned potential PET-OMat, screening and relaxations of candidate slabs, 4 runs: from 2.6 min (at most 128 atoms, 1 face) to 11 min (at most 128 atoms, 14 faces) on 16 vCPUs (AMD EPYC), summing to 22 min.", "r²SCAN relaxation in a fixed cell, 6 runs (cell with vacuum): from 30 s (44 atoms, 6 k-points, 5 steps) to 2.7 min (132 atoms, 4 k-points, 8 steps) on 16 vCPUs (AMD EPYC), summing to 7.0 min.", "r²SCAN single point, 8 runs: from 13 s (44 atoms, 24 k-points) to 1.9 min (132 atoms, 6 k-points, cell with vacuum) on 16 vCPUs (AMD EPYC), summing to 5.2 min.", "r²SCAN single point, 4 runs: from 12 s (22 atoms, 3×3×3 k-mesh) to 37 s (44 atoms, 4 k-points, cell with vacuum) on 4 vCPUs, summing to 96 s.", "r²SCAN single point with band energies, 3 runs (cell with vacuum): from 43 s (66 atoms, 9 k-points, bands at 16 k-points) to 3.3 min (132 atoms, 6 k-points, bands at 17 k-points) on 16 vCPUs (AMD EPYC), summing to 5.2 min.", "r²SCAN single point with band energies, 2 runs (22 atoms, bands at 1 k-point): 15 s (3×3×3 k-mesh) and 16 s (24 k-points) on 4 vCPUs (Intel Xeon).", "HSE06 single point with band energies (22 atoms, 24 k-points, bands at 3 k-points): 2.5 min on 16 vCPUs (AMD EPYC).", "HSE06 single point, 2 runs (44 atoms, 4 k-points, cell with vacuum): 12 to 20 min each on 16 vCPUs (AMD EPYC).", "HSE06 single point (88 atoms, 2 k-points, cell with vacuum): 83 min on 32 vCPUs (Intel Xeon).", "Together these used 64 vCPU-hours.", "These runs were for 3 cuts of its faces together."]}}